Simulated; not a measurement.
{"property": "adsorption energy", "adsorbate": "AsH3", "adsorbate_name": "arsine", "adsorbate_formula": "H3As", "surface": "bare θ-TaN(0001), ending in Ta", "series": ["Adsorption of the hydrides of group 15 on bare θ-TaN(0001), ending in Ta, changing the element"], "definition": "The energy of the slab with one adsorbate, less those of the relaxed clean slab and the free adsorbate, so that a negative one means binding. It has no zero-point, thermal or spin–orbit term.", "method": "Plane-wave PAW DFT, with a dipole correction and Gaussian smearing of 0.2 eV, extrapolated to none. r²SCAN+rVV10 relaxed the slabs at a cutoff of 570 eV with a shifted 2×2 mesh, and their energies are single points with a shifted 3×3 mesh. rev-vdW-DF2, vdW-DF2 and RPBE each relaxed the lowest structure and its references again, with no search of its own (so a looser form may be lower in it) and with the slab scaled to its own lattice, at 510 eV (570 for vdW-DF2). The free adsorbate is in a box, at Γ with 0.01 eV of smearing. The DFT code's cutoffs are the middle of a smooth edge, and its single points have its search for lower electronic states. The slab's runs have no spin.", "slab": "The slab was cut from the bulk crystal, with 7 atomic layers, and Ta outermost on both sides. The lowest 3 are held at the bulk's places. Its cell has 48 Ta and 36 N, and one adsorbate on one side, which is 1.12 per nm².", "search": "The learned potential PET-MAD with D3 and another learned potential proposed poses from 208 starts and 48 further moves. DFT took a few steps in 11 trials, and went on to relax 5. The search was for the whole molecule, and didn't look for its reactions, whose products may lie much lower. Starts were put in contact, so a barrier may lie between the gas and a structure here.", "known_errors": "Against 5 measured energies of small molecules on RuO₂, IrO₂ and TiN, r²SCAN+rVV10 failed our check. It missed them by 0.47 eV on average (41% of their mean), mostly binding too strongly. The other methods' errors in the energies were 31% in rev-vdW-DF2, 17% in vdW-DF2 and 36% in RPBE. None of those adsorbates split or took the slab's atoms. Against the RPA on its own structures, on Cu, Ru, Mo and TiN, r²SCAN+rVV10 bound molecules more strongly by 0.42 eV on average (44%, in 38 cases), and atoms and radicals by 0.45 eV (12%, in 17). rev-vdW-DF2 did so by 21% and 13%. In 70 random cases, two searches that were at least as thorough as this one differed by over 0.05 eV in five (by up to 1.2 eV, or about 50%), and in a sixth only one of them found a minimum with the molecule whole. So a lower structure is missed in a few per cent or more. In 25 cases, 1.3 to 2 times the area moved the energy by 0.02 eV on average (1%), and 0.19 at most. On ten metallic faces two more held layers moved CO's and O's energies by 0.06 eV on average (2%), and by 0.13 at most.", "notes": ["θ-TaN has the structure of WC, and isn't the usual hexagonal phase, ε. Barrier films are mostly cubic or amorphous.", "The energies here count from a higher, metastable form."], "outcome": "No start stayed whole when DFT relaxed it, even one that began with no bond to the surface, so there is no value for the whole adsorbate. The rest is for the lowest product of those starts or of the same at other sites, which needn't be the lowest that there is.", "energy_of_that_product_eV": {"r²SCAN+rVV10": -5.97, "rev-vdW-DF2": -5.36, "vdW-DF2": -4.57, "RPBE": -4.72}, "agreement": "The 4 functionals agree on the sign. They span 1.40 eV, or 23% of r²SCAN+rVV10's value.", "in_r²SCAN+rVV10": {"geometry": {"about": "A bond here is a distance within 0.4 Å of the sum of two covalent radii, or 0.3 Å with H.", "binding": "It is split into AsH (bonded to the surface's Ta) and 2 × H (bonded to the surface's Ta). Within the adsorbate 2 As–H bonds opened.", "bonds_to_the_surface": {"adsorbate As (which had bonds to 3 H) to surface Ta (which had 3 N among its neighbours)": {"ang": [2.6, 2.64, 2.7], "bond_index_ICOBI": [0.7, 0.54, 0.58]}, "adsorbate H (which had bonds to 1 As) to surface Ta (which had 3 N among its neighbours)": {"ang": [1.93, 2.0, 2.01, 2.02, 2.03, 2.05, 2.05], "bond_index_ICOBI": [0.29, 0.28, 0.27, 0.26, 0.26, 0.24, 0.24]}}, "height_of_its_lowest_As_over_the_outermost_Ta_ang": 2.02, "its_most_changed_bonds_free_and_adsorbed_ang": {"As–H": [[1.516, 1.712]]}, "largest_move_in_the_slab_but_for_H_ang": {"Ta": 0.08}, "shortest_distance_to_its_periodic_images_ang": 4.99}, "rVV10's_term_within_the_whole_eV": -0.32, "bader_charges_e": {"net_on_the_adsorbate's_atoms": -1.98, "at_its_closest_bonds_before_and_after": {"adsorbate As (which had bonds to 3 H)": [0.75, -0.52], "adsorbate H (which had bonds to 1 As)": [-0.25, -0.32], "surface Ta (which had 3 N among its neighbours)": [0.79, 1.16]}}, "dipole_of_the_free_adsorbate_debye": 0.24, "work_function_clean_and_covered_eV": [5.23, 5.08], "d_band_centre_of_the_clean_site_from_the_fermi_level_eV": {"Ta": 1.42}, "other_relaxed_structures": [{"binding": "It is split into AsH (bonded to the surface's Ta) and 2 × H (bonded to the surface's Ta). Within the adsorbate 2 As–H bonds opened.", "energy_from_the_same_zero_eV": -5.77}], "structure": {"about": "In Å, from the slab's nearest atom, with z along the outward normal.", "cell_ang": [[10.15, 0.0, 0.0], [-5.075, 8.79, 0.0], [0.0, 0.0, 26.0]], "adsorbate": ["As -1.73 -0.10 1.99", "H -4.31 -1.50 1.05", "H -1.77 2.99 1.05", "H -0.02 -0.06 1.93"], "nearest_atoms_of_the_slab": ["Ta 0.00 0.00 0.00", "Ta -5.16 -2.94 -0.05", "Ta -2.63 4.44 -0.04", "Ta -2.61 1.49 -0.01", "Ta -2.60 -1.50 -0.03", "Ta -0.05 2.94 -0.05", "Ta -5.15 0.03 -0.04", "N -1.76 2.94 -1.49", "N -4.31 -1.47 -1.50", "N -1.76 0.00 -1.46", "Ta 2.48 -1.45 -0.03", "Ta -0.08 -2.94 -0.03", "Ta 2.49 1.46 -0.03", "Ta -2.61 -4.42 -0.04", "Ta -5.15 2.93 -0.04", "N 0.79 -1.46 -1.50", "N 0.79 1.47 -1.50", "N -1.76 5.87 -1.50", "N -4.30 -4.40 -1.50", "N -4.31 4.41 -1.50", "N -6.83 0.01 -1.50", "N -1.75 -2.94 -1.50", "N -4.31 1.47 -1.50"]}}, "as_the_other_functionals_relaxed_it": {"rev-vdW-DF2": {"lattice_longer_by_percent": 0.3, "bond_from_its_As_to_Ta_ang": 2.63}, "vdW-DF2": {"lattice_longer_by_percent": 2.7, "bond_from_its_As_to_Ta_ang": 2.68}, "RPBE": {"lattice_longer_by_percent": 1.2, "bond_from_its_As_to_Ta_ang": 2.65}}, "orbital_levels_from_the_vacuum_eV": {"about": "An empty level within 1.2 eV of the vacuum is left out.", "r²SCAN+rVV10": {"free_adsorbate": {"highest_filled": -7.06}}}, "runs_below": "They are those on the slab with its adsorbate, and any that ran out of memory. The references' had like inputs, and are left out with their warnings. The first steps were stopped after six on purpose, which the DFT code can call a failure.", "run_times": ["relaxations with a learned potential, and not DFT (88 atoms): 13 s on one shared H100.", "search for poses with the learned potential PET-MAD-S 1.6.0 and D3 (88 atoms): 1,011 s on 16 vCPUs (AMD EPYC).", "r²SCAN+rVV10 first steps from several poses in the DFT code, 3 runs (88 atoms): 854 to 2,488 s each on 8 vCPUs (AMD EPYC, Intel Xeon).", "r²SCAN+rVV10 relaxation, 5 runs (88 atoms): 641 to 825 s each on 8 vCPUs (AMD EPYC, Intel Xeon).", "run in the DFT code that needed more memory, 2 runs: 405 to 494 s each on 8 vCPUs (AMD EPYC).", "r²SCAN+rVV10 single point (88 atoms): 599 s on 16 vCPUs (AMD EPYC).", "r²SCAN+rVV10 single point (88 atoms): 399 s on 8 vCPUs (AMD EPYC).", "rev-vdW-DF2 relaxation (88 atoms): 337 s on 8 vCPUs (Intel Xeon).", "rev-vdW-DF2 single point (88 atoms): 182 s on 8 vCPUs (Intel Xeon).", "vdW-DF2 relaxation (88 atoms): 479 s on 8 vCPUs (Intel Xeon).", "vdW-DF2 single point (88 atoms): 215 s on 8 vCPUs (Intel Xeon).", "RPBE relaxation (88 atoms): 120 s on 8 vCPUs (Intel Xeon).", "RPBE single point (88 atoms): 389 s on 8 vCPUs (Intel Xeon)."]}